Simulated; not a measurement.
{"formula": "YRuPd2Ga4", "space_group": "R-3m", "property": "Bader charges", "method": {"name": "r²SCAN, with Bader's analysis of the density", "program": "our DFT code", "known_error": "In our tests on over 100 crystals, our DFT code's and VASP's mean charges of an element differed by 0.01 e in the median, and by about 0.3 e at most, in perchlorates, where our DFT code's match a calculation with all the electrons."}, "notes": ["Sites are numbered by element in the order of the structure's list, and are given only where an element's atoms differ by 0.05 e or more.", "A Bader charge is not an oxidation state: in a salt it's usually smaller, and in an alloy it also counts how the atoms share the space.", "Our own script averages the atoms' charges, and gives any maximum of the density on a bond between two like atoms of a non-metal or metalloid to those atoms.", "Electrons between the atoms, as in an electride, count as an atom's unless the density has a maximum there."], "values": {"mean_charges_e": {"Y": 1.67, "Ru": -0.63, "Pd": -0.82, "Ga": 0.15}, "charges_of_unlike_sites_e": {"Ga1": 0.51, "Ga2": -0.21}, "mean_basin_volumes_Å3": {"Y": 16.8, "Ru": 16.6, "Pd": 19.5, "Ga": 15.4}}, "structure": {"cell": {"a": 4.212, "c": 26.157}, "sites": [["Y", "3a", 0, 0, 0], ["Ru", "3b", 0, 0, 0.5], ["Pd", "6c", 0, 0, 0.2367], ["Ga", "6c", 0, 0, 0.1337], ["Ga", "6c", 0, 0, 0.4003]], "relaxed_in": "r²SCAN", "starting_structure": "a calculated one from the Alexandria database"}, "ground_state": {"method": "r²SCAN", "program": "our DFT code", "energy_above_hull_meV_per_atom": 82, "magnetic_order": "none"}, "run_times": {"this_property": ["Our DFT code, r²SCAN single point with Bader charges (8 atoms, 722 k-points): 18 s on 4 vCPUs (AMD EPYC)."]}}